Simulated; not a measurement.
{"formula": "PrPt", "space_group": "Pnma", "property": "relaxed structure and ground state", "method": {"name": "LDA", "program": "our DFT code", "in_general": "The crystal is relaxed with density functional theory in our DFT code, a plane-wave PAW code, using LDA, the local density approximation, with spin. DFT starts from a learned potential's guess (PET-MAD or PET-OMat) where that lies near the starting structure, and from the starting structure too where the guess goes far. A few collinear magnetic orders are tried wherever a moment survives, and the relaxation keeps the starting symmetry unless such an order lowers it. All this is at 0 K, for perfectly ordered crystals, without zero-point energy, spin–orbit coupling, a Hubbard U or long-range dispersion forces.", "caveats": ["Holding 4f in the core can leave false steps in formation energy against La and Lu, which keep it in the valence. We haven't measured them in LDA. A frozen 4f shell overstates the lanthanides' contraction. In our r²SCAN tests against measured cells, insulators' volumes were typically 2% too large with Pr or Nd and 1 to 2% too small with Dy to Tm, against 0.5% too large with Y, La or Lu.", "Its PAW files were made for PBE, and in tests two programs' LDA formation energies typically differed by 0.01 eV per atom, and by 0.02 in oxides.", "Our PAW files hold the 4f electrons of Pr in the core, as those of a trivalent ion, so its 4f moments and levels are left out unless a method treats that shell by name."]}, "notes": ["Pr is calculated as trivalent, with its 4f electrons held in the core, so their moment and levels are left out. Its PAW file is pslibrary's, regenerated by Quantum ESPRESSO 7.5's atomic code with an added f projector that was set by agreement with VASP.", "Holding 4f in the core can leave false steps in formation energy against La and Lu, which keep it in the valence. We haven't measured them in LDA. A frozen 4f shell overstates the lanthanides' contraction. In our r²SCAN tests against measured cells, insulators' volumes were typically 2% too large with Pr or Nd and 1 to 2% too small with Dy to Tm, against 0.5% too large with Y, La or Lu."], "structure": {"cell": {"a": 7.275, "b": 4.518, "c": 5.657}, "sites": [["Pr", "4c", 0.1819, 0.25, 0.138], ["Pt", "4c", 0.0436, 0.25, 0.6505]], "relaxed_in": "LDA", "starting_structure": "a calculated one from the Materials Project", "before_relaxation": {"space_group": "Pnma", "cell": {"a": 7.418, "b": 4.619, "c": 5.744}, "sites": [["Pr", "4c", 0.1831, 0.25, 0.1381], ["Pt", "4c", 0.0444, 0.25, 0.6525]]}}, "values": {"volume_Å3_per_atom": 23.24, "density_g_per_cm3": 12.0, "formation_energy_eV_per_atom": -1.056, "band_gap_eV": 0.0, "magnetic_order_without_4f_moments": "none"}, "notes_on_the_results": {"notes": ["Relaxed PrPt: space group Pnma, 8 atoms in the primitive cell, 23.24 Å³ per atom, 12.00 g/cm³", "Neighbours: Pr has 7 Pt at 2.94 to 3.10 Å and 8 Pr (4 at 3.75, 2 at 3.81 and 2 at 3.85 Å). Pt has 2 Pt at 2.90 Å and 7 Pr at 2.94 to 3.10 Å.", "Formation energy: −1.056 eV per atom, from double hcp Pr (space group P6_3/mmc) and fcc Pt (space group Fm-3m).", "Magnetism: no moments. No lower state came from starting with parallel spins. Pr's 4f moment is left out, since its 4f electrons are held in the core.", "Band gap (LDA): none, so it is a metal. The density of states at the Fermi level, averaged over about 0.1 eV, is 0.54 per eV per atom."]}, "run_times": {"this_calculation": ["Our DFT code, LDA single point, 5 runs (8 atoms): from 4 s (180 k-points, light settings) to 12 s (180 k-points, spin-polarised, light settings) on 4 vCPUs (AMD EPYC), summing to 36 s.", "Our DFT code, LDA relaxation (8 atoms, 200 k-points, 6 steps): 30 s on 4 vCPUs (AMD EPYC).", "Our DFT code, LDA relaxation (8 atoms, 480 k-points, 5 steps): 18 s on 16 vCPUs (AMD EPYC).", "Our DFT code, LDA single point with band energies (8 atoms, 240 k-points, bands at 230 k-points): 6 s on 16 vCPUs (AMD EPYC).", "Together these used 11 vCPU-minutes."]}}